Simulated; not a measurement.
{"formula": "AlVTe2O8", "space_group": "P2_1/c", "property": "relaxed structure and ground state", "method": {"name": "optB88-vdW", "program": "VASP 6.6.1", "in_general": "The crystal is relaxed with density functional theory in VASP, a plane-wave PAW code, using optB88-vdW, a nonlocal van der Waals functional, with spin. DFT starts from a learned potential's guess (PET-MAD or PET-OMat) where that lies near the starting structure, and from the starting structure too where the guess goes far. A few collinear magnetic orders are tried wherever a moment survives, and the relaxation keeps the starting symmetry unless such an order lowers it. All this is at 0 K, for perfectly ordered crystals, without zero-point energy, spin–orbit coupling or a Hubbard U. VASP gives the energies, forces and stresses, and our own optimiser moves the atoms and the cell, with the stress corrected for the finite cutoff."}, "structure": {"cell": {"a": 7.939, "b": 4.842, "c": 17.683, "beta": 113.21}, "sites": [["Al", "4e", 0.0108, 0.2456, 0.1756], ["V", "4e", 0.2785, 0.228, 0.4288], ["Te", "4e", 0.2068, 0.67, 0.0685], ["Te", "4e", 0.3348, 0.7412, 0.7803], ["O", "4e", 0.0348, 0.0847, 0.5798], ["O", "4e", 0.1017, 0.0449, 0.9028], ["O", "4e", 0.0998, 0.5607, 0.2513], ["O", "4e", 0.2207, 0.5658, 0.8621], ["O", "4e", 0.2314, 0.0665, 0.2115], ["O", "4e", 0.3371, 0.1105, 0.5335], ["O", "4e", 0.3789, 0.6008, 0.1806], ["O", "4e", 0.4522, 0.1213, 0.918]], "relaxed_in": "optB88-vdW", "starting_structure": "a measured one from the Crystallography Open Database", "before_relaxation": {"space_group": "P2_1/c", "cell": {"a": 7.935, "b": 4.841, "c": 17.697, "beta": 112.86}, "sites": [["Al", "4e", 0.0121, 0.2488, 0.1756], ["V", "4e", 0.2713, 0.2241, 0.4285], ["Te", "4e", 0.2065, 0.6642, 0.0697], ["Te", "4e", 0.3295, 0.7344, 0.7791], ["O", "4e", 0.0339, 0.0806, 0.5798], ["O", "4e", 0.0967, 0.0465, 0.9007], ["O", "4e", 0.0995, 0.5707, 0.2507], ["O", "4e", 0.2224, 0.5689, 0.8616], ["O", "4e", 0.2324, 0.0759, 0.2144], ["O", "4e", 0.3317, 0.1088, 0.534], ["O", "4e", 0.3723, 0.6117, 0.1797], ["O", "4e", 0.4444, 0.1263, 0.9202]]}}, "values": {"volume_Å3_per_atom": 13.02, "density_g_per_cm3": 4.9, "formation_energy_eV_per_atom": -2.028, "band_gap_eV": 2.57, "least_direct_gap_eV": 2.58, "magnetic_order": "none"}, "measured": ["Measured at 298 K: a = 7.935 Å, b = 4.841 Å, c = 17.697 Å and β = 112.86° (Bae et al., Inorganic Chemistry, 2016; COD 4344686). The relaxed volume is 0.3% smaller. In the measured cell, the relaxed fractional coordinates put every atom within 0.09 Å of its measured place."], "notes_on_the_results": {"notes": ["Relaxed AlVTe₂O₈: space group P2_1/c, 48 atoms in the primitive cell, 13.02 Å³ per atom, 4.90 g/cm³", "Neighbours: Al has 6 O at 1.83 to 2.03 Å [AlO₆ octahedron, uneven bonds, angles 81 to 99°]. V has 4 O at 1.64 to 1.81 Å [VO₄ tetrahedron, uneven bonds]. Te1 has 3 O (1 at 1.91, 1 at 1.94 and 1 at 1.95 Å) [TeO₃ trigonal pyramid]. Te2 has 4 O at 1.89 to 2.16 Å. O1 and O5 have 1 Te at 1.89 to 1.91 Å and 1 Al at 1.83 to 1.96 Å (Te–O–Al 133 to 135°). O2 has 1 V at 1.70 Å and 1 Al at 1.93 Å (V–O–Al 140°). O3 has 2 Al at 1.97 and 2.03 Å and 1 Te at 1.98 Å. O4 has 1 V at 1.79 Å, 1 Al at 1.92 Å (V–O–Al 125°) and 1 Te at 2.16 Å. O6 has 1 V at 1.81 Å and 1 Te at 1.95 Å (V–O–Te 126°). O7 has 2 Te at 1.94 and 2.07 Å (121° apart). O8 has 1 V at 1.64 Å. The shortest Al–V distance is 3.29 Å and Al–Al 3.63 Å.", "The strongest bonds, judged by their lengths, form layers, and the shortest contact between those is Te–O at 2.67 Å.", "Formation energy: −2.028 eV per atom, from fcc Al (space group Fm-3m), bcc V (space group Im-3m), trigonal Te (space group P3_121) and O₂ molecules.", "Magnetism: no moments survive from a start with parallel spins.", "Band gap (optB88-vdW): 2.57 eV, indirect, from a point near k = (0.33, 0, −0.5) to the zone-boundary point k = (0.5, 0, 0). At their nearest, the two edges' k-points lie 0.19 Å⁻¹ apart. The least direct gap is 2.58 eV, at a point near k = (0.45, 0, −0.61). Here k is in the reciprocal axes of the conventional cell."]}, "run_times": {"this_calculation": ["The learned potential PET-OMat, first guess at the structure, which DFT may not use (48 atoms): 19 s on 4 vCPUs (AMD EPYC).", "VASP, optB88-vdW single point (48 atoms, 8 k-points, spin-polarised, light settings): 9.0 min on 32 vCPUs (Intel Xeon).", "The learned potential PET-OMat, finite-difference Hessian to precondition DFT's relaxation, 2 runs (48 atoms): 13 to 18 s each on 4 vCPUs (Intel Xeon).", "VASP, optB88-vdW relaxation, 2 runs (48 atoms, 7 steps): 24 min (8 k-points) and 33 min (36 k-points) on 32 vCPUs (AMD EPYC).", "VASP, optB88-vdW single point with band energies (48 atoms, 16 k-points, bands at 114 k-points): 30 min on 32 vCPUs (Intel Xeon).", "Together these used 52 vCPU-hours."]}}